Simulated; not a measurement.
{"formula": "PdCuAl2", "space_group": "P4/mmm", "property": "plasma frequency and Fermi velocity", "method": {"name": "r²SCAN", "program": "The DFT code and BoltzTraP2 26.3.1", "known_error": "In our tests on 28 metals, its plasma frequencies missed the measured ones by 13% in the median and were mostly too high, most of all in the magnets Fe and FeSn, at 1.7 and 2.6 times the measured."}, "notes": ["BoltzTraP2 interpolated the bands from 354 irreducible k-points. The sums over the Fermi surface are at 300 K, without spin–orbit coupling. The plasma frequency is Drude's, unscreened. All electrons are taken to have one mean free path λ, which isn't calculated. Correlations that make electrons heavier are left out."], "values": {"plasma_frequency_eV": 6.79, "rms_fermi_velocity_1e5_m_per_s": 11.0, "resistivity_times_mean_free_path_1e-16_ohm_m2": 11.9, "lowest_plasma_frequency_eV": 6.14, "highest_plasma_frequency_eV": 7.1, "resistivity_times_mean_free_path_along_best_axis_1e-16_ohm_m2": 11.1, "resistivity_times_mean_free_path_along_worst_axis_1e-16_ohm_m2": 14.0}, "structure": {"cell": {"a": 3.005, "c": 6.004}, "sites": [["Pd", "1a", 0, 0, 0], ["Cu", "1b", 0, 0, 0.5], ["Al", "2h", 0.5, 0.5, 0.2574]], "relaxed_in": "r²SCAN", "starting_structure": "a calculated one from the Alexandria database"}, "ground_state": {"method": "r²SCAN", "program": "dft", "energy_above_hull_meV_per_atom": 17, "magnetic_order": "none"}, "notes_on_the_results": {"notes": ["The plasma frequency is 7.10 eV in the ab plane and 6.14 along c, with a root mean square of 6.79. On their own k-mesh, these sums have 0.20 states per eV and atom at the Fermi level.", "The resistivity times λ is 11.1 × 10⁻¹⁶ Ω m² in the ab plane and 14.0 along c, with a harmonic mean of 11.9."]}, "run_times": {"this_property": ["r²SCAN single point with band energies, 3 runs (4 atoms, 810 k-points): from 13 s (bands at 135 k-points) to 15 s (bands at 320 k-points) on 4 vCPUs (Intel Xeon), summing to 41 s.", "BoltzTraP2, band interpolation and Boltzmann transport, 2 runs (4 atoms, 3 bands): 7 s (135 irreducible k-points) and 8 s (354 irreducible k-points) on 4 vCPUs (AMD EPYC).", "Together these used 3.7 vCPU-minutes."]}}